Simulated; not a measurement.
{"formula": "C14H16B2F4N4", "space_group": "P2_1/c", "property": "relaxed structure and formation energy", "method": {"name": "r²SCAN+rVV10", "program": "dft", "known_error": "On molecular and organic crystals with hydrogen in our tests, none with a Hubbard U, it put 14 formation energies 0.1 eV per atom below their measured enthalpies, and made volumes 5% too small, on average. Its competing phases and elements may have used any of our builds. Put on one zero, their energies agreed within 0.13 meV per atom in nine of ten, but about one magnetic run in fifty ended in another state."}, "notes": ["The hull is built from a list of measured and predicted phases of these elements, in the same method. Most of those were relaxed by a learned potential and then loosely by DFT, which in a few left the potential's cell as it was.", "The formation energy leaves out zero-point energy, which matters with so much hydrogen.", "The cohesive energy is relative to free atoms, and not to free molecules.", "An organic compound can lie far above the hull and still keep, since its bonds change only over high barriers.", "The groups are judged by their atoms' distances, and leave out bonds to metals.", "A label such as C1 counts that element's sites, in the structure's order.", "The formation energy is relative to graphite, H₂ molecules, α-rhombohedral B, N₂ molecules and F₂ molecules.", "Our list of phases has no other structure of this formula, so none was compared."], "caution": "Some of these results are doubtful; see the notes after them.", "structure": {"cell": {"a": 9.134, "b": 11.211, "c": 7.308, "beta": 107.91}, "sites": [["C", "4e", 0.0098, 0.0788, 0.2947], ["C", "4e", 0.1417, 0.0376, 0.2614], ["C", "4e", 0.1525, 0.1596, 0.9638], ["C", "4e", 0.2073, 0.067, 0.1149], ["C", "4e", 0.3361, 0.5052, 0.6469], ["C", "4e", 0.3494, 0.576, 0.8096], ["C", "4e", 0.4681, 0.6662, 0.8992], ["H", "4e", 0.0273, 0.1645, 0.91], ["H", "4e", 0.0617, 0.6449, 0.2999], ["H", "4e", 0.1937, 0.248, 0.0204], ["H", "4e", 0.1969, 0.1421, 0.8437], ["H", "4e", 0.4135, 0.5081, 0.5619], ["H", "4e", 0.4184, 0.7558, 0.8812], ["H", "4e", 0.4411, 0.163, 0.6687], ["H", "4e", 0.4814, 0.1497, 0.4466], ["B", "4e", 0.1994, 0.5991, 0.0545], ["N", "4e", 0.0415, 0.5428, 0.0629], ["N", "4e", 0.2317, 0.5499, 0.8778], ["F", "4e", 0.1832, 0.7226, 0.047], ["F", "4e", 0.3131, 0.5667, 0.2226]], "relaxed_in": "r²SCAN+rVV10", "before_relaxation": {"source": "a measured one from the Crystallography Open Database", "space_group": "P2_1/c", "cell": {"a": 9.167, "b": 11.837, "c": 7.275, "beta": 109.09}, "sites": [["C", "4e", 0.0117, 0.0785, 0.2992], ["C", "4e", 0.1413, 0.0382, 0.2635], ["C", "4e", 0.152, 0.1594, 0.97], ["C", "4e", 0.2066, 0.068, 0.119], ["C", "4e", 0.3319, 0.5024, 0.6471], ["C", "4e", 0.3449, 0.5733, 0.8053], ["C", "4e", 0.4628, 0.6616, 0.8923], ["H", "4e", 0.0389, 0.1597, 0.92], ["H", "4e", 0.0448, 0.6368, 0.2835], ["H", "4e", 0.1891, 0.2327, 0.0297], ["H", "4e", 0.1922, 0.1457, 0.8626], ["H", "4e", 0.3987, 0.5026, 0.5711], ["H", "4e", 0.4122, 0.7354, 0.8812], ["H", "4e", 0.4618, 0.1634, 0.6769], ["H", "4e", 0.4845, 0.1442, 0.4702], ["B", "4e", 0.1953, 0.6003, 0.0481], ["N", "4e", 0.0411, 0.5431, 0.0615], ["N", "4e", 0.2291, 0.5488, 0.8764], ["F", "4e", 0.1693, 0.7157, 0.0262], ["F", "4e", 0.3113, 0.5788, 0.2208]]}}, "values": {"formation_energy_eV_per_atom": -0.511, "energy_above_hull_meV_per_atom": 170, "cohesive_energy_eV_per_atom": 5.03, "band_gap_eV": 1.88, "gap_is_direct": false, "least_direct_gap_eV": 1.93, "density_g_per_cm3": 1.58, "volume_Å3_per_atom": 8.9, "magnetic_order": "none", "covalent_groups_of_non_metals_per_formula_unit": {"C14H16B2F4N4": 1}, "dimensions_of_bonding": 0, "is_polar": false, "nearest_neighbours_Å": {"C–H": 1.08, "C–N": 1.33, "C–C": 1.38, "B–F": 1.39}, "neighbours": {"C1": "1 H at 1.08 Å, 1 N at 1.33 Å and 1 C at 1.38 Å (N–C–C 125°)", "C2 and C6": "2 C at 1.38 to 1.48 Å and 1 N at 1.35 to 1.39 Å", "C3 and C7": "3 H at 1.09 Å and 1 C at 1.48 to 1.49 Å", "C4": "3 C (1 at 1.39, 1 at 1.42 and 1 at 1.49 Å)", "C5": "1 H at 1.08 Å and 2 C at 1.39 and 1.40 Å (C–C–C 109°)", "H1, H2, H3, H4, H5, H6, H7 and H8": "1 C at 1.08 to 1.09 Å", "B": "2 F at 1.39 Å and 2 N at 1.51 and 1.59 Å", "N1": "1 C at 1.33 Å, 1 N at 1.38 Å (C–N–N 119°) and 1 B at 1.59 Å", "N2": "2 C at 1.35 and 1.39 Å and 1 B at 1.51 Å", "F1 and F2": "1 B at 1.39 Å"}, "lowest_mixture_of_other_formulas": [{"formula": "C", "share_of_atoms": 0.312}, {"formula": "NH4F", "space_group": "P-43m", "share_of_atoms": 0.3, "formation_energy_eV_per_atom": -0.962, "structure_is_from": "our own calculations"}, {"formula": "CH4", "space_group": "I-43m", "share_of_atoms": 0.188, "formation_energy_eV_per_atom": -0.258, "structure_is_from": "the Materials Project"}, {"formula": "BNH3F3", "space_group": "Pbca", "share_of_atoms": 0.133, "formation_energy_eV_per_atom": -1.88, "structure_is_from": "the Materials Project"}, {"formula": "BN", "space_group": "P6_3/mmc", "share_of_atoms": 0.067, "formation_energy_eV_per_atom": -1.409, "structure_is_from": "the Materials Project"}], "energy_above_that_mixture_meV_per_atom": 170}, "measured": ["Measured at 100 K: a = 9.167 Å, b = 11.837 Å, c = 7.275 Å and β = 109.09° (Tamgho et al., Journal of the American Chemical Society, 2014; COD 4121656). The relaxed volume is 4.5% smaller. In the measured cell, the relaxed fractional coordinates put every atom but H within 0.19 Å of its measured place, and every H within 0.25 Å. A measured place of H is often rough, above all where it was found with X-rays, which hardly see H and put it too near the atom that it is bonded to."], "notes_on_the_results": {"notes": ["DFT reaches this structure both by itself and after a learned potential has taken the relaxation's first steps. No distortion of lower symmetry was looked for, except any that an order of spins or orbitals brings, so the crystal may be unstable against one.", "The strongest bonds, judged by their lengths, form separate C₁₄H₁₆B₂N₄F₄ groups, and the shortest contact between those is H–H at 2.06 Å. Between atoms other than H it is C–F at 3.05 Å.", "The NH₄F in the mixture lies 11 meV per atom below a measured form, which is in space group P6_3mc (COD 2107259).", "No moments survive from a start with parallel spins.", "The band gap is indirect, from a point near k = (0, 0, 0.2) to the zone-boundary point k = (0.5, 0, 0). The least direct gap lies at Γ. Here k is in the reciprocal axes of the conventional cell.", "In our tests on crystals of molecules, so narrow a gap in r²SCAN+rVV10 was typically 25 to 40% narrower than HSE06's, which may itself be too narrow."]}, "run_times": {"relaxation_and_ground_state": ["The learned potential PET-MAD, first guess at the structure, which DFT may not use (80 atoms): 29 s on 4 vCPUs (Intel Xeon).", "r²SCAN+rVV10 single point, 2 runs (80 atoms, 12 k-points, spin-polarised): 25 to 26 s each on 16 vCPUs (Intel Xeon).", "r²SCAN+rVV10 relaxation, 4 runs (80 atoms): from 9 s (12 k-points, 3 steps) to 39 s (12 k-points, 14 steps) on 16 vCPUs, summing to 1.8 min.", "r²SCAN+rVV10 single point with band energies, 2 runs (80 atoms, 12 k-points): 28 s (bands at 31 k-points) and 55 s (bands at 69 k-points) on 16 vCPUs (Intel Xeon).", "Together these used 66 vCPU-minutes."]}}